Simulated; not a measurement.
{"series": "Guests put into the same voids of amorphous Pd₈₀Si₂₀, in which only the guest changes", "guest": "Y", "host": "amorphous Pd₈₀Si₂₀", "what": "One extra Y atom, put in turn into each cell's roomiest void and the roomiest that lies 4.5 Å or more from that, and the lowest way that was found out of the place in which it comes to rest. That can be the site of a host atom, which it has pushed away. These are single hops, often uphill or with neighbours moving too, and not a path across the film.", "method": "Plane-wave PAW DFT in our DFT code, in neutral cells at the host's own lattice, with a Gaussian smearing of 0.1 eV and no vibrational terms. r²SCAN relaxed the atoms to about 0.025 eV/Å, and ran climbing-image elastic bands to 0.06, at the one k-point (¼, ¼, ¼) and without the program's default test that a top has only one unstable direction. Its energies are single points with a search for lower electronic states, on a shifted 2×2×2 mesh, with a smooth cutoff centred on 510 eV, and are extrapolated to no smearing. PBEsol and RPBE have the same structures, scaled to the host's volume in that functional, with no relaxation or search of their own, so a very low barrier can come out negative. They start from r²SCAN's state, or for a foreign guest from V to Ni afresh, with a moment on it.", "search": "The learned potential PET-MAD-S 1.6 let the guest fall, up to six times, to any lower state that it found within 2 Å or behind a barrier under 0.3 eV. It then pulled it in up to 16 directions until it rested in a well 2 Å or more away, and relaxed up to six of those paths. r²SCAN ran up to four of the lowest. From r²SCAN's start, another learned potential then made bands to up to 32 points around the guest, and r²SCAN ran up to three of the lowest. Where r²SCAN met a lower start, both searches proposed again from there, for up to six rounds in all. r²SCAN's lowest band from the last start that moves the guest 1.8 Å or more is given, with any that ends in a well preferred.", "definitions": "The solution energy is the cell's with the guest, less the host's and that of an atom of the guest's element. Where the host relaxed to a lower state once the guest was taken out, that state is the reference (host_settled_by_eV). The barrier is the path's top over its start, and the top over the element is the sum of those two. Any settling of the glass along the path counts in its top and end. An element's reference is its crystal, relaxed in each functional: hexagonal close-packed Y (μB an atom: 0.7 in r²SCAN, though the real metal is no magnet). A rate is (kT/h) exp(−barrier/kT), with that prefactor assumed, for a guest that is already at the start. It ignores the hop back, and so is no rate of diffusion. Neighbours lie within 0.45 Å of the sum of the two covalent radii. Charges and volumes are Bader's, and are null where the program warned of unstable basins at or beside the guest, and for Be, whose charges proved erratic. Moments are Hirshfeld's, and in a host that is otherwise no magnet a small one on the cell alone may be an artefact. atoms_near lists those within 3.6 Å of the guest, by their x, y and z from it in Å. band is at the one k-point, and gives each image's distance of the guest from its start in Å, and its energy in eV. Of the other bands, an unfinished one was usually stopped as too high, so its top is no saddle, and one to no well ends under 0.05 eV below its top. band's_warnings are the program's own codes. estimated_change_at_a_relaxed_volume_eV comes from the pressures and the bulk modulus, and isn't included in any value.", "lab_check": "This missed its check. In 16 scored cases in Pd–Cu–Si and Fe–Ni–B glasses, the main method's mean barrier was on average 58% from the measured activation energy of diffusion (as tabulated by Faupel et al., Rev. Mod. Phys., 2003), and too low in all, where our mark was 25%. So these single hops' barriers and rates shouldn't be taken for those of long-range diffusion. Changes between guests in one glass were off by a mean of 0.84 eV, or 95% of their measured size, and 29 of the 45 over 0.3 eV had the right sign. No solution energy was checked.", "known_errors": "Sites differ, so in nitrides and carbides a case's mean solution energy has a standard error of about 0.24 eV (34% of its typical size), and its mean barrier one of 0.23 eV (18%). In other hosts those are 0.16 eV (26%) and 0.18 eV (16%). A missed path leaves a barrier too high, and a missed site leaves a solution energy too high and usually its barrier too low. A settling of the glass that no run exposed counts as binding, and leaves a solution energy too low. The later rounds of the search lowered the first round's top by over 0.1 eV in 161 of 791 voids. In 5% of hops the motion across the top is chiefly the host's, so the barrier of the guest's own step may differ. In 15 cases, a search twice as hard from another seed moved 90 solution energies by a mean of 0.24 eV (31% of their mean size): 22 down and 14 up by over 0.1 eV, and at worst by 2.0. It moved 88 barriers by a mean of 0.29 eV (22% of their mean size): 22 down and 24 up by over 0.1 eV, and at worst by 2.5. It moved those 15 cases' mean barriers by a mean of 0.16 eV (12% of their mean size). Going from the one k-point to the mesh moved 1309 barriers of voids and vacancies by a mean of 0.05 eV (5% of their mean size), and a 3×3×3 mesh then moved 16 voids' barriers by a mean of 0.02 eV (1% of their mean size). VASP's r²SCAN, on the same structures, differed from 23 barriers by a mean of 0.005 eV (0.5% of their mean size). The test of a top's order left 13 voids' barriers unchanged, 12 of them in metallic glasses. Three more, in trial cells of nitrides, gave no comparison, as the repeat found a lower start. No larger cell was tried.", "the_host": {"cells": "3 periodic cells with no surface, chosen from four or five for a low energy and no strong Bragg peak, though so small a cell can be partly ordered or demixed. Learned potentials quenched them from the melt (NEP89, under 1 GPa, at about 2 and 8 K/ps). The learned PET-MAD-S 1.6 annealed each briefly and kept whichever of 490 or more local disturbances, swaps of unlike atoms among them, lowered it, and r²SCAN relaxed it to about zero stress. Such a glass can still settle further, and a deposited film can be more porous, less pure or crystalline.", "atoms_in_a_cell": {"Pd": 80, "Si": 20}, "in_r²SCAN_without_spin": {"density_g_cm3": 10.2, "one_cell's_rough_bulk_modulus_GPa": 170, "states_at_the_Fermi_level_per_eV_and_atom": 0.42, "mean_Bader_charges_e": {"Pd": -0.27, "Si": 1.08}}}, "over_the_voids": {"solution_energy_eV": {"count": 6, "mean": {"r²SCAN": -1.88, "PBEsol": -1.92, "RPBE": -1.8}, "r²SCAN's_range": [-2.19, -1.4], "r²SCAN's_standard_error": 0.12, "methods'_agreement_beyond_0.05_eV": {"on_each_member's_sign": {"agree": 6, "disagree": 0}, "on_each_pair's_order": {"agree": 14, "disagree": 1}}}, "barrier_eV": {"count": 6, "mean": {"r²SCAN": 0.93, "PBEsol": 1.03, "RPBE": 0.82}, "r²SCAN's_range": [0.8, 1.17], "r²SCAN's_standard_error": 0.07, "methods'_agreement_beyond_0.05_eV": {"on_each_member's_sign": {"agree": 6, "disagree": 0}, "on_each_pair's_order": {"agree": 8, "disagree": 2, "too_close_to_tell": 5}}}, "top_over_the_element_eV": {"count": 6, "mean": {"r²SCAN": -0.95, "PBEsol": -0.89, "RPBE": -0.99}, "r²SCAN's_range": [-1.39, -0.23], "r²SCAN's_standard_error": 0.19, "methods'_agreement_beyond_0.05_eV": {"on_each_member's_sign": {"agree": 6, "disagree": 0}, "on_each_pair's_order": {"agree": 15, "disagree": 0}}}}, "voids": [{"cell": 1, "solution_energy_eV": {"r²SCAN": -2.03, "PBEsol": -2.07, "RPBE": -1.95}, "barrier_eV": {"r²SCAN": 0.85, "PBEsol": 0.93, "RPBE": 0.78}, "top_over_the_element_eV": {"r²SCAN": -1.17, "PBEsol": -1.14, "RPBE": -1.17}, "end_over_start_eV": {"r²SCAN": 0.72, "PBEsol": 0.83, "RPBE": 0.73}, "log10_of_the_hop's_rate_per_s": {"100 °C": {"r²SCAN": 1.4, "PBEsol": 0.3, "RPBE": 2.4, "spread": 2.1}, "400 °C": {"r²SCAN": 6.8, "PBEsol": 6.2, "RPBE": 7.3, "spread": 1.1}}, "in_r²SCAN": {"start's_distance_from_the_void_Å": 3.2, "at_the_start": {"neighbours": {"Pd": {"count": 13, "shortest_Å": 2.78, "mean_Å": 3.11}, "Si": {"count": 3, "shortest_Å": 3.11, "mean_Å": 3.24}}, "charge_e": 1.82, "volume_Å³": 14.3, "moment_μB": 0.0}, "host_atoms_displaced_over_1_Å_at_the_start": {"Pd": 16, "Si": 5}, "rise_in_the_cell's_pressure_on_insertion_GPa": 3.26, "estimated_change_at_a_relaxed_volume_eV": {"solution_energy": -0.29, "barrier": -0.08}, "at_the_top": {"neighbours": {"Pd": {"count": 12, "shortest_Å": 2.77, "mean_Å": 2.97}, "Si": {"count": 2, "shortest_Å": 2.99, "mean_Å": 3.1}}, "charge_e": 1.77, "volume_Å³": 13.3, "moment_μB": 0.0, "atoms_near": "Pd -1.41 -2.22 -0.89; Pd -0.37 0.90 2.61; Pd 1.12 -1.53 2.14; Pd -1.69 -1.41 1.85; Pd -2.06 1.94 0.58; Pd 2.33 1.36 1.09; Pd 0.10 0.20 -2.95; Pd -0.38 2.49 -1.59; Si 1.99 1.56 -1.59; Pd 2.38 -0.83 -1.62; Pd -2.47 0.23 -1.70; Si 0.39 -2.07 -2.42; Pd 1.19 -3.08 -0.33; Pd 0.21 3.17 1.07"}, "moving_most_across_the_top": "Pd, 2.9 Å from the guest", "at_the_end": {"neighbours": {"Pd": {"count": 12, "shortest_Å": 2.73, "mean_Å": 2.98}, "Si": {"count": 2, "shortest_Å": 3.06, "mean_Å": 3.15}}, "charge_e": 1.77, "volume_Å³": 13.3, "moment_μB": 0.0}, "jump_Å": 2.52, "neighbours_left_behind": 9, "other_atoms_that_moved_over_1_Å": ["Pd 3.0", "Pd 1.6", "Pd 1.3", "Pd 1.2", "Pd 1.1", "Pd 1.1", "Pd 1.0"], "band": [[0.0, 0.0], [0.2, 0.05], [0.5, 0.22], [0.8, 0.5], [1.3, 0.64], [1.6, 0.78], [2.0, 0.81], [2.2, 0.86], [2.4], [2.5, 0.93], [2.5, 0.9]], "other_bands'_tops_eV": ["2.29"], "moved_with_spin": false, "rise_in_the_cell's_pressure_from_start_to_top_GPa": 0.44}}, {"cell": 1, "solution_energy_eV": {"r²SCAN": -1.4, "PBEsol": -1.34, "RPBE": -1.39}, "barrier_eV": {"r²SCAN": 1.17, "PBEsol": 1.26, "RPBE": 1.01}, "top_over_the_element_eV": {"r²SCAN": -0.23, "PBEsol": -0.08, "RPBE": -0.38}, "end_over_start_eV": {"r²SCAN": 0.95, "PBEsol": 1.11, "RPBE": 0.83}, "log10_of_the_hop's_rate_per_s": {"100 °C": {"r²SCAN": -2.9, "PBEsol": -4.1, "RPBE": -0.8, "spread": 3.3}, "400 °C": {"r²SCAN": 4.4, "PBEsol": 3.7, "RPBE": 5.6, "spread": 1.9}}, "in_r²SCAN": {"start's_distance_from_the_void_Å": 0.2, "at_the_start": {"neighbours": {"Pd": {"count": 13, "shortest_Å": 2.72, "mean_Å": 3.07}, "Si": {"count": 2, "shortest_Å": 3.06, "mean_Å": 3.15}}, "charge_e": 1.76, "volume_Å³": 13.5, "moment_μB": 0.0, "atoms_near": "Pd 0.82 2.47 -0.76; Pd 0.94 -1.71 -1.90; Pd 0.82 0.94 2.52; Pd -1.91 0.54 -2.01; Pd -1.88 -2.05 -0.60; Pd 2.59 -1.23 0.47; Pd 0.35 -2.75 0.90; Pd -1.81 1.65 1.63; Si -1.60 2.54 -0.57; Pd -1.29 -1.21 2.57; Si 1.11 -1.40 2.71; Pd 2.81 0.66 -1.68; Pd 3.13 1.34 0.93; Pd -3.58 0.04 -0.05"}, "host_atoms_displaced_over_1_Å_at_the_start": {"Pd": 5, "Si": 3}, "rise_in_the_cell's_pressure_on_insertion_GPa": 3.35, "estimated_change_at_a_relaxed_volume_eV": {"solution_energy": -0.31, "barrier": -0.13}, "at_the_top": {"neighbours": {"Pd": {"count": 12, "shortest_Å": 2.59, "mean_Å": 2.91}, "Si": {"count": 1, "shortest_Å": 3.44, "mean_Å": 3.44}}, "charge_e": 1.69, "volume_Å³": 12.9, "moment_μB": 0.0, "atoms_near": "Pd 1.32 1.13 -1.93; Pd -1.51 -1.38 1.74; Pd -1.31 1.57 1.78; Pd 0.79 0.23 2.59; Pd 2.39 -1.17 0.55; Pd -1.11 -0.38 -2.47; Pd -2.82 0.14 -0.29; Pd 0.94 -1.97 -1.86; Pd 2.58 1.59 0.77; Pd -1.44 2.24 -1.72; Pd -1.95 -2.55 -0.82; Pd 0.55 3.33 -0.22; Si -0.40 -3.31 0.87"}, "moving_most_across_the_top": "Pd, 5.1 Å from the guest", "at_the_end": {"neighbours": {"Pd": {"count": 13, "shortest_Å": 2.6, "mean_Å": 3.01}, "Si": {"count": 1, "shortest_Å": 3.25, "mean_Å": 3.25}}, "charge_e": 1.7, "volume_Å³": 13.1, "moment_μB": 0.0}, "jump_Å": 2.89, "neighbours_left_behind": 9, "other_atoms_that_moved_over_1_Å": ["Pd 1.8", "Pd 1.6", "Pd 1.6", "Si 1.6", "Pd 1.6", "Pd 1.6", "Si 1.4", "Si 1.4", "Pd 1.4", "Pd 1.2", "Si 1.1", "Pd 1.1", "Pd 1.1", "Pd 1.1", "Si 1.1", "Pd 1.1", "Pd 1.0"], "band": [[0.0, 0.0], [0.1, 0.16], [0.4, 0.37], [0.8, 0.43], [1.0, 0.46], [1.1, 0.67], [1.2, 0.68], [1.3, 0.48], [1.7, 1.1], [2.4], [2.9, 1.31]], "other_bands'_tops_eV": ["1.61", "1.89 (unfinished)", "2.01 (unfinished)"], "moved_with_spin": false, "rise_in_the_cell's_pressure_from_start_to_top_GPa": 0.67}}, {"cell": 2, "solution_energy_eV": {"r²SCAN": -1.68, "PBEsol": -1.64, "RPBE": -1.57}, "barrier_eV": {"r²SCAN": 1.13, "PBEsol": 1.38, "RPBE": 0.91}, "top_over_the_element_eV": {"r²SCAN": -0.56, "PBEsol": -0.26, "RPBE": -0.67}, "end_over_start_eV": {"r²SCAN": 0.73, "PBEsol": 0.99, "RPBE": 0.59}, "log10_of_the_hop's_rate_per_s": {"100 °C": {"r²SCAN": -2.3, "PBEsol": -5.7, "RPBE": 0.7, "spread": 6.4}, "400 °C": {"r²SCAN": 4.7, "PBEsol": 2.8, "RPBE": 6.4, "spread": 3.6}}, "in_r²SCAN": {"start's_distance_from_the_void_Å": 0.7, "at_the_start": {"neighbours": {"Pd": {"count": 11, "shortest_Å": 2.73, "mean_Å": 2.96}, "Si": {"count": 3, "shortest_Å": 3.16, "mean_Å": 3.21}}, "charge_e": 1.78, "volume_Å³": 13.4, "moment_μB": 0.0, "atoms_near": "Pd -0.79 0.67 2.52; Pd 0.79 2.54 0.78; Pd -0.04 1.22 -2.54; Pd -0.10 -2.65 -1.09; Pd 1.50 -2.09 1.29; Pd 2.29 -1.15 -1.37; Pd -1.84 -0.83 -2.12; Pd -2.87 0.46 0.66; Pd 2.94 0.94 0.28; Si -0.69 -1.79 2.51; Si 1.80 2.14 -1.53; Si 0.54 -1.05 -3.05; Pd -2.31 -2.24 0.72; Pd -2.06 2.28 -1.20; Si 1.47 1.53 2.79"}, "host_atoms_displaced_over_1_Å_at_the_start": {"Pd": 3, "Si": 2}, "rise_in_the_cell's_pressure_on_insertion_GPa": 3.12, "estimated_change_at_a_relaxed_volume_eV": {"solution_energy": -0.27, "barrier": -0.21}, "at_the_top": {"neighbours": {"Pd": {"count": 11, "shortest_Å": 2.74, "mean_Å": 2.91}, "Si": {"count": 2, "shortest_Å": 2.95, "mean_Å": 3.05}}, "charge_e": 1.75, "volume_Å³": 13.1, "moment_μB": 0.0}, "moving_most_across_the_top": "Pd, 3.0 Å from the guest", "at_the_end": {"neighbours": {"Pd": {"count": 13, "shortest_Å": 2.73, "mean_Å": 3.05}, "Si": {"count": 1, "shortest_Å": 3.06, "mean_Å": 3.06}}, "charge_e": 1.79, "volume_Å³": 13.7, "moment_μB": 0.0}, "jump_Å": 1.83, "neighbours_left_behind": 5, "other_atoms_that_moved_over_1_Å": ["Si 1.9", "Pd 1.8", "Pd 1.6", "Pd 1.5", "Pd 1.5", "Pd 1.3", "Pd 1.3", "Pd 1.2", "Pd 1.2", "Pd 1.1", "Si 1.1", "Pd 1.1", "Si 1.1", "Pd 1.1", "Si 1.0"], "band": [[0.0, 0.0], [0.1, 0.09], [0.2, 0.24], [0.3, 0.59], [0.3, 0.61], [0.3, 0.67], [0.6, 0.93], [0.8, 1.15], [1.0, 1.21], [1.5, 1.08], [1.8, 0.91]], "other_bands'_tops_eV": ["1.27", "1.91 (unfinished)", "1.99 (unfinished)"], "moved_with_spin": false, "rise_in_the_cell's_pressure_from_start_to_top_GPa": 1.04}}, {"cell": 2, "took_the_site_of_a_host_atom": "Pd", "solution_energy_eV": {"r²SCAN": -1.87, "PBEsol": -1.84, "RPBE": -1.79}, "barrier_eV": {"r²SCAN": 0.81, "PBEsol": 0.82, "RPBE": 0.73}, "top_over_the_element_eV": {"r²SCAN": -1.05, "PBEsol": -1.02, "RPBE": -1.06}, "end_over_start_eV": {"r²SCAN": 0.07, "PBEsol": 0.14, "RPBE": 0.05}, "log10_of_the_hop's_rate_per_s": {"100 °C": {"r²SCAN": 1.9, "PBEsol": 1.8, "RPBE": 3.0, "spread": 1.2}, "400 °C": {"r²SCAN": 7.1, "PBEsol": 7.0, "RPBE": 7.7, "spread": 0.7}}, "in_r²SCAN": {"start's_distance_from_the_void_Å": 2.3, "at_the_start": {"neighbours": {"Pd": {"count": 11, "shortest_Å": 2.69, "mean_Å": 2.88}, "Si": {"count": 1, "shortest_Å": 3.08, "mean_Å": 3.08}}, "charge_e": 1.73, "volume_Å³": 13.1, "moment_μB": 0.0}, "host_atoms_displaced_over_1_Å_at_the_start": {"Pd": 4}, "rise_in_the_cell's_pressure_on_insertion_GPa": 3.23, "estimated_change_at_a_relaxed_volume_eV": {"solution_energy": -0.29, "barrier": -0.11}, "at_the_top": {"neighbours": {"Pd": {"count": 14, "shortest_Å": 2.81, "mean_Å": 3.19}, "Si": {"count": 1, "shortest_Å": 3.3, "mean_Å": 3.3}}, "charge_e": 1.83, "volume_Å³": 14.9, "moment_μB": 0.0, "atoms_near": "Pd 2.41 0.35 -1.39; Pd -2.28 0.74 1.48; Pd -1.89 1.71 -1.31; Pd -0.35 -2.25 -1.94; Pd 2.70 -0.14 1.27; Pd 1.92 -2.23 -0.57; Pd 0.97 -2.27 1.97; Pd -2.34 -2.12 -0.15; Pd -0.84 2.92 0.95; Pd -0.17 0.32 -3.23; Si 1.13 -0.21 3.09; Pd 0.74 2.53 -2.08"}, "moving_most_across_the_top": "Pd, 3.2 Å from the guest", "at_the_end": {"neighbours": {"Pd": {"count": 15, "shortest_Å": 2.58, "mean_Å": 3.17}, "Si": {"count": 2, "shortest_Å": 3.13, "mean_Å": 3.19}}, "charge_e": 1.79, "volume_Å³": 13.9, "moment_μB": 0.0}, "jump_Å": 2.57, "neighbours_left_behind": 6, "other_atoms_that_moved_over_1_Å": ["Pd 2.5", "Pd 2.1", "Si 1.8", "Pd 1.4", "Pd 1.3", "Pd 1.1"], "band": [[0.0, 0.0], [0.0, 0.06], [0.3, 0.33], [0.7, 0.63], [1.1, 0.85], [1.6], [1.9, 1.0], [2.1, 0.73], [2.4, 0.56], [2.5, 0.43], [2.6, 0.35]], "other_bands'_tops_eV": ["1.06", "1.38 (unfinished)"], "moved_with_spin": false, "rise_in_the_cell's_pressure_from_start_to_top_GPa": 0.59}}, {"cell": 3, "took_the_site_of_a_host_atom": "Pd", "solution_energy_eV": {"r²SCAN": -2.19, "PBEsol": -2.25, "RPBE": -2.09}, "barrier_eV": {"r²SCAN": 0.8, "PBEsol": 0.79, "RPBE": 0.69}, "top_over_the_element_eV": {"r²SCAN": -1.39, "PBEsol": -1.46, "RPBE": -1.39}, "end_over_start_eV": {"r²SCAN": 0.6, "PBEsol": 0.63, "RPBE": 0.55}, "log10_of_the_hop's_rate_per_s": {"100 °C": {"r²SCAN": 2.1, "PBEsol": 2.2, "RPBE": 3.5, "spread": 1.4}, "400 °C": {"r²SCAN": 7.1, "PBEsol": 7.2, "RPBE": 7.9, "spread": 0.8}}, "in_r²SCAN": {"start's_distance_from_the_void_Å": 1.4, "at_the_start": {"neighbours": {"Pd": {"count": 12, "shortest_Å": 2.67, "mean_Å": 3.06}, "Si": {"count": 3, "shortest_Å": 3.07, "mean_Å": 3.16}}, "charge_e": 1.75, "volume_Å³": 13.4, "moment_μB": 0.0, "atoms_near": "Pd -1.08 1.34 -2.05; Pd 0.69 -0.99 -2.41; Pd -2.34 -1.41 0.38; Pd 1.20 2.22 1.11; Pd -0.22 -1.72 2.19; Pd 2.11 -1.88 0.70; Pd 1.84 1.56 -1.68; Si 1.84 -0.14 2.45; Si -2.33 0.41 2.12; Pd -0.23 -3.18 -0.26; Pd -3.01 1.19 -0.04; Si 0.26 3.10 -0.91; Pd -0.21 0.89 3.17"}, "host_atoms_displaced_over_1_Å_at_the_start": {"Pd": 3, "Si": 2}, "rise_in_the_cell's_pressure_on_insertion_GPa": 2.89, "estimated_change_at_a_relaxed_volume_eV": {"solution_energy": -0.24, "barrier": -0.09}, "at_the_top": {"neighbours": {"Pd": {"count": 11, "shortest_Å": 2.75, "mean_Å": 2.98}, "Si": {"count": 1, "shortest_Å": 3.1, "mean_Å": 3.1}}, "charge_e": 1.79, "volume_Å³": 14.1, "moment_μB": 0.0, "atoms_near": "Pd -1.66 2.12 -0.55; Pd 1.70 -1.32 1.76; Pd 1.50 2.32 -0.64; Pd -0.75 -2.63 0.82; Pd 2.82 -0.16 -0.53; Pd -0.14 1.36 -2.58; Pd -2.58 -0.58 1.26; Si -2.38 -1.83 -0.78; Pd -0.62 -0.52 3.04; Pd 1.22 -2.69 -1.09; Pd 0.29 2.40 2.03; Pd -1.73 -0.79 -2.86"}, "moving_most_across_the_top": "Pd, 3.2 Å from the guest", "at_the_end": {"neighbours": {"Pd": {"count": 12, "shortest_Å": 2.76, "mean_Å": 2.96}, "Si": {"count": 1, "shortest_Å": 3.03, "mean_Å": 3.03}}, "charge_e": 1.77, "volume_Å³": 13.3, "moment_μB": 0.0}, "jump_Å": 2.29, "neighbours_left_behind": 7, "other_atoms_that_moved_over_1_Å": ["Pd 2.7", "Pd 1.8", "Pd 1.2", "Si 1.2", "Si 1.0"], "band": [[0.0, 0.0], [0.2, 0.12], [0.4, 0.44], [0.7, 0.79], [1.0, 0.75], [1.4, 0.79], [1.8, 0.75], [2.1, 0.66], [2.2, 0.59], [2.2, 0.51], [2.3, 0.46]], "other_bands'_tops_eV": ["2.02", "1.11 (unfinished)", "1.40 (unfinished)", "2.34 (unfinished)"], "moved_with_spin": false, "rise_in_the_cell's_pressure_from_start_to_top_GPa": 0.53}}, {"cell": 3, "solution_energy_eV": {"r²SCAN": -2.11, "PBEsol": -2.4, "RPBE": -2.03}, "barrier_eV": {"r²SCAN": 0.8, "PBEsol": 1.03, "RPBE": 0.78}, "top_over_the_element_eV": {"r²SCAN": -1.32, "PBEsol": -1.37, "RPBE": -1.25}, "end_over_start_eV": {"r²SCAN": 0.23, "PBEsol": 0.48, "RPBE": 0.28}, "log10_of_the_hop's_rate_per_s": {"100 °C": {"r²SCAN": 2.1, "PBEsol": -1.1, "RPBE": 2.3, "spread": 3.4}, "400 °C": {"r²SCAN": 7.2, "PBEsol": 5.4, "RPBE": 7.3, "spread": 1.9}}, "in_r²SCAN": {"start's_distance_from_the_void_Å": 1.8, "at_the_start": {"neighbours": {"Pd": {"count": 14, "shortest_Å": 2.79, "mean_Å": 3.04}}, "charge_e": 1.79, "volume_Å³": 13.8, "moment_μB": 0.0, "atoms_near": "Pd -1.85 -2.03 -0.49; Pd 0.86 2.65 0.40; Pd -1.12 2.19 -1.39; Pd 2.38 -1.73 -0.17; Pd 2.48 0.68 1.51; Pd -2.92 0.66 -0.06; Pd 0.30 -2.67 1.34; Pd 2.50 0.79 -1.49; Pd 0.44 -0.32 2.97; Pd 0.98 -1.46 -2.50; Pd -2.01 -1.23 1.99; Pd -1.53 2.45 1.47; Pd -2.06 -0.18 -2.59; Pd 0.45 1.01 -3.38"}, "host_atoms_displaced_over_1_Å_at_the_start": {"Pd": 30, "Si": 7}, "rise_in_the_cell's_pressure_on_insertion_GPa": 2.57, "estimated_change_at_a_relaxed_volume_eV": {"solution_energy": -0.19, "barrier": -0.07}, "at_the_top": {"neighbours": {"Pd": {"count": 13, "shortest_Å": 2.72, "mean_Å": 3.03}}, "charge_e": 1.75, "volume_Å³": 13.6, "moment_μB": 0.0, "atoms_near": "Pd 1.83 -1.17 1.64; Pd -2.34 0.53 -1.29; Pd -1.08 1.99 1.51; Pd -1.39 -2.37 -0.40; Pd 2.48 1.31 -0.57; Pd -0.22 -0.77 -2.81; Pd 2.29 -1.24 -1.48; Pd 1.63 1.59 2.00; Pd -2.69 -0.13 1.41; Pd -0.34 1.95 -2.45; Pd -0.68 -1.81 2.57; Si 1.57 0.69 -3.05; Pd 0.73 3.47 -0.27"}, "moving_most_across_the_top": "Pd, 5.8 Å from the guest", "at_the_end": {"neighbours": {"Pd": {"count": 12, "shortest_Å": 2.69, "mean_Å": 2.94}, "Si": {"count": 2, "shortest_Å": 3.21, "mean_Å": 3.27}}, "charge_e": 1.74, "volume_Å³": 13.1, "moment_μB": 0.0}, "jump_Å": 2.55, "neighbours_left_behind": 7, "other_atoms_that_moved_over_1_Å": ["Pd 2.7", "Pd 2.5", "Pd 2.1", "Pd 2.1", "Pd 1.4", "Si 1.3", "Pd 1.2", "Si 1.2", "Pd 1.1"], "band": [[0.0, 0.0], [0.2, 0.22], [0.5, 0.34], [1.0, 0.51], [1.2, 0.5], [1.4, 0.54], [2.0, 0.83], [2.2, 0.81], [2.5, 0.58], [2.6, 0.49], [2.5, 0.26]], "other_bands'_tops_eV": ["1.35 (unfinished)"], "moved_with_spin": false, "rise_in_the_cell's_pressure_from_start_to_top_GPa": 0.45}}], "run_times": ["a search for paths on the learned potential PET-MAD-S 1.6 (101 atoms): 4,185 s on 16 vCPUs (Intel Xeon).", "r²SCAN relaxations and elastic bands in our DFT code, for a guest in a void, 11 runs (101 atoms): 29 to 86 s each on one H100.", "searches for saddles and their ends with a learned potential, and not DFT, 6 runs (101 atoms): 18 to 168 s each on one shared H100.", "searches for lower electronic states, and single points in r²SCAN, PBEsol and RPBE, in our DFT code, 7 runs (100 to 101 atoms): 33 to 107 s each on one H100.", "a search for paths on the learned potential PET-MAD-S 1.6 (101 atoms): 3,573 s on 4 vCPUs (AMD EPYC).", "r²SCAN relaxation of an element's crystal in our DFT code (2 atoms): 22 s on 8 vCPUs (AMD EPYC).", "PBEsol relaxation of an element's crystal in our DFT code (2 atoms): 14 s on 8 vCPUs (AMD EPYC).", "RPBE relaxation of an element's crystal in our DFT code (2 atoms): 13 s on 8 vCPUs (AMD EPYC).", "searches for lower electronic states, and single points in r²SCAN, PBEsol and RPBE, in our DFT code, 2 runs (100 atoms): 31 to 34 s each on one H200."]}